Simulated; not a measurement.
{"property": "the formation energy of a kink in a step, from a kinked vicinal face", "crystal": "fcc Al", "terrace": "(111)", "step": "the A step (close-packed, with a square microfacet)", "kinked_faces": "(659)", "series": ["Kinks in the A step (close-packed, with a square microfacet) on Al(111), by the kinks' spacing", "Kinks every 3.5 periods in the A step (close-packed, with a square microfacet) between the (111) terraces of fcc crystals, by the crystal"], "method": "Plane-wave PAW DFT in VASP 6.6.1, in r²SCAN+rVV10, PBEsol, RPBE and LDA, with the dataset Al (made for PBE), a cutoff of 400 eV and 0.6 eV of first-order Methfessel–Paxton smearing, from which the energies are extrapolated to none. In rVV10, b is 11.95. PBEsol relaxed the atoms, keeping their symmetry, until no force passed 0.009 eV/Å, with rough real-space projectors and at least 28 k-points in the whole zone. Each method's energy is a single point on that structure, stretched to the method's own bulk lattice, on at least 78 k-points in PBEsol and as dense a mesh in the others. Each slab's energy includes a small correction for the truncation of its Ewald sum. The runs have no spin. There is no spin–orbit, zero-point or thermal term. No reconstruction was tried, though some real faces and edges have one.", "definitions": "At a kink a step moves sideways by one row of atoms. Its energy is that of a vicinal face with regularly kinked steps, less that of its terraces, from flat slabs, and less that of the same length of straight step, from a vicinal face with nearly the same terraces' width and thickness. It includes the kinks' interaction at this spacing. The distance between thermal kinks is an estimate for independent single kinks with no vibrational entropy: a × (1 + exp(ε/kT)/2), where a is the spacing of the edge's atoms and ε is the kink's energy. Each slab was cut from the bulk crystal with a centre of inversion, so that its two faces are alike, and no atom is held. Lengths are in Å, and atoms are listed from the outermost in. Neighbours are those within 3.41 Å as cut. An atom's move and the mean change in its distances to them are from the slab as cut.", "kink_energy_meV": {"r²SCAN+rVV10": 97, "PBEsol": 106, "RPBE": 85, "LDA": 101}, "changes_in_PBEsol's_kink_energy_in_numerical_checks": {"slabs about 18 Å thick in place of 24": "-16 meV (15%)", "a k-mesh about 1.25 times as coarse each way": "+3 meV (3%)"}, "mean_distance_between_thermal_kinks_nm": {"25 °C": {"r²SCAN+rVV10": 6.5, "PBEsol": 9.2, "RPBE": 4.2, "LDA": 7.5}, "200 °C": {"r²SCAN+rVV10": 1.8, "PBEsol": 2.2, "RPBE": 1.4, "LDA": 2.0}, "400 °C": {"r²SCAN+rVV10": 1.0, "PBEsol": 1.2, "RPBE": 0.9, "LDA": 1.1}}, "straight_step's_energy_at_this_thickness_meV_per_period": {"r²SCAN+rVV10": 260, "PBEsol": 238, "RPBE": 195, "LDA": 232}, "in_PBEsol": {"kinked_slabs": [{"kinks'_spacing_ang": 9.9, "terraces'_mean_width_ang": 9.4, "missing_neighbours_per_kink_beyond_the_straight_step's": 1.0, "fall_in_the_kink's_energy_by_relaxation_meV": 32, "face": "(659)", "atoms": {"Al": 138}, "thickness_in_the_terrace's_layers": 10.4, "cell_ang": [[10.239, 0.0, 0.0], [0.788, 9.385, 0.0], [0.0, 0.0, 35.1]], "upper_face's_atoms_that_lack_neighbours": ["Al at 2.64 7.62 28.98; 6 neighbours; moved by +0.08 -0.11 -0.11; bonds -2.5%", "Al at 5.33 7.01 28.85; 7 neighbours; moved by +0.02 -0.06 -0.08; bonds -1.4%", "Al at 8.07 6.37 28.70; 7 neighbours; moved by +0.00 -0.04 -0.06; bonds -1.1%", "Al at 0.60 5.78 28.56; 8 neighbours; moved by +0.01 +0.02 -0.03; bonds -0.3%", "Al at 3.38 5.04 28.36; 9 neighbours; moved by +0.04 -0.05 -0.06; bonds -0.8%", "Al at 6.12 4.41 28.21; 9 neighbours; moved by +0.01 -0.01 -0.04; bonds -0.7%", "Al at 8.85 3.78 28.07; 9 neighbours; moved by -0.01 +0.01 -0.02; bonds -0.4%", "Al at 1.36 3.15 27.92; 9 neighbours; moved by -0.02 +0.04 +0.01; bonds -0.2%", "Al at 4.13 2.45 27.75; 9 neighbours; moved by +0.00 +0.01 +0.00; bonds -0.4%", "Al at 6.89 1.81 27.58; 9 neighbours; moved by +0.00 +0.03 +0.01; bonds -0.5%", "Al at 9.64 1.17 27.44; 9 neighbours; moved by -0.01 +0.04 +0.04; bonds -0.2%", "Al at 2.15 0.49 27.41; 10 neighbours; moved by -0.01 +0.03 +0.17; bonds +1.1%", "Al at 5.71 9.22 27.20; 10 neighbours; moved by +0.00 +0.03 +0.13; bonds +0.8%", "Al at 8.46 8.57 27.03; 10 neighbours; moved by +0.00 +0.04 +0.13; bonds +0.7%", "Al at 0.94 7.92 26.78; 11 neighbours; moved by -0.04 +0.05 +0.04; bonds +0.2%"]}], "straight_slab": {"terraces'_width_ang": 9.0, "face": "(335)", "atoms": {"Al": 38}, "thickness_in_the_terrace's_layers": 10.4, "cell_ang": [[2.84, 0.0, 0.0], [1.42, 9.311, 0.0], [0.0, 0.0, 34.7]], "upper_face's_atoms_that_lack_neighbours": ["Al at 2.13 6.78 28.61; 7 neighbours; moved by +0.00 -0.04 -0.07; bonds -1.0%", "Al at 0.71 4.43 28.04; 9 neighbours; moved by +0.00 +0.00 -0.03; bonds -0.5%", "Al at 2.13 2.09 27.46; 9 neighbours; moved by +0.00 +0.03 +0.01; bonds -0.4%", "Al at 2.13 9.02 26.98; 10 neighbours; moved by +0.00 +0.04 +0.13; bonds +0.8%"]}}, "bulk_lattices_ang": {"r²SCAN+rVV10": {"a": 3.983}, "PBEsol": {"a": 4.016}, "RPBE": {"a": 4.061}, "LDA": {"a": 3.99}}, "doubts": ["Some of these results are doubtful; see the notes after them."], "notes_on_the_results": {"doubts": ["A numerical check moves PBEsol's 106 meV by 16 meV, so the values may be off by about as much."]}, "run_times": ["r²SCAN+rVV10 fit of a bulk lattice, in VASP (1 atoms): 88 s on 16 vCPUs (AMD EPYC).", "PBEsol fit of a bulk lattice, in VASP (1 atoms): 15 s on 16 vCPUs (AMD EPYC).", "RPBE fit of a bulk lattice, in VASP (1 atoms): 16 s on 16 vCPUs (Intel Xeon).", "LDA fit of a bulk lattice, in VASP (1 atoms): 16 s on 16 vCPUs (AMD EPYC).", "PBEsol relaxation of a slab, in VASP, 3 runs (38 to 138 atoms): 320 to 2,398 s each on 32 vCPUs (AMD EPYC, Intel Xeon).", "r²SCAN+rVV10 single point of a slab, in VASP, 2 runs (38 to 138 atoms): 1,047 to 22,082 s each on 32 vCPUs (AMD EPYC, Intel Xeon).", "PBEsol relaxation of a slab, in VASP, 10 runs (3 to 28 atoms): 23 to 192 s each on 16 vCPUs (AMD EPYC, Intel Xeon).", "r²SCAN+rVV10 single point of a slab, in VASP, 9 runs (3 to 11 atoms): 67 to 371 s each on 16 vCPUs (AMD EPYC, Intel Xeon).", "PBEsol single point of a slab, in VASP, 5 runs (38 to 138 atoms): 409 to 9,156 s each on 32 vCPUs (AMD EPYC, Intel Xeon).", "PBEsol single point of a slab, in VASP, 10 runs (3 to 28 atoms): 31 to 516 s each on 16 vCPUs (AMD EPYC, Intel Xeon).", "RPBE single point of a slab, in VASP, 2 runs (38 to 138 atoms): 400 to 6,541 s each on 32 vCPUs (AMD EPYC, Intel Xeon).", "RPBE single point of a slab, in VASP, 9 runs (3 to 11 atoms): 23 to 166 s each on 16 vCPUs (AMD EPYC, Intel Xeon).", "LDA single point of a slab, in VASP, 2 runs (38 to 138 atoms): 452 to 8,572 s each on 32 vCPUs (Intel Xeon).", "LDA single point of a slab, in VASP, 9 runs (3 to 11 atoms): 11 to 164 s each on 16 vCPUs (AMD EPYC, Intel Xeon)."]}